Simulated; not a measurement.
{"formula": "RbNa2SbBr6", "space_group": "R3", "property": "refractive index and optical absorption", "method": {"name": "r²SCAN with spin–orbit coupling, by independent particles, with the shift that would give HSE06's gap without the coupling, and without excitons, local fields or phonons", "program": "dft", "known_error": "In our tests it missed 15 measured gaps of compounds of Tl, Pb or Bi by 0.4 eV on average, mostly too low, and eight refractive indices were 4% too high."}, "notes": ["Each transition is smeared by 0.1 eV, which limits how well an onset is placed.", "The onsets share the error of HSE06's gap. In our tests on 31 oxides and halides of Zn, Cd, Ga, In, Ge, Sn or Sb, HSE06's gap was nearly always narrower than the measured one, by 0.55 eV on average.", "The remaining notes are on the crystal's structure and ground state.", "The gap of a halide in r²SCAN+rVV10 is typically 25 to 35% too narrow, by our tests.", "With spin–orbit coupling a gap in r²SCAN+rVV10 is usually too narrow, so it needn't be nearer the real one than the gap without."], "structure": {"cell": {"a": 7.512, "c": 20.288}, "sites": [["Rb", "3a", 0, 0, 0], ["Na", "3a", 0, 0, 0.199], ["Na", "3a", 0, 0, 0.7226], ["Sb", "3a", 0, 0, 0.5296], ["Br", "9b", 0.0065, 0.335, 0.1225], ["Br", "9b", 0.0944, 0.7434, 0.283]], "relaxed_in": "r²SCAN+rVV10", "starting_structure": "a calculated one from the Alexandria database"}, "values": {"refractive_index_at_long_wavelengths": 1.95, "electronic_permittivity": 3.78, "refractive_index_at_589_nm": 2.05, "refractive_index_at_589_nm_by_polarisation": {"across c": 2.05, "along c": 2.04}, "birefringence_at_long_wavelengths": 0.005, "birefringence_at_589_nm": 0.011, "abbe_number": 12, "onset_of_direct_absorption_at_1_per_μm_eV": 3.66, "onset_above_band_gap_eV": 0.02, "onset_of_direct_absorption_at_10_per_μm_eV": 3.66, "direct_absorption_at_589_nm_per_μm": 0, "efficiency_of_an_ideal_solar_cell_0.5_μm_thick_by_direct_absorption_percent": 0.7}, "ground_state": {"method": "r²SCAN+rVV10", "program": "dft", "energy_above_hull_meV_per_atom": 45, "magnetic_order": "none"}, "notes_on_the_results": {"notes": ["Every transition is moved up by 0.49 eV, which without the coupling would make the least direct gap 4.00 eV, as in HSE06. The coupling narrows r²SCAN's least direct gap by 0.34 eV, to 3.17 eV, which the shift makes 3.66 eV. It narrows r²SCAN's band gap by 0.32 eV, and the same change turns the 3.97 eV in HSE06 into 3.64 eV.", "Up to 11 eV, the mean ε₂, smoothed by 0.1 eV, has peaks of 4.1 at 3.8 eV, 5.5 at 4.4 eV, 5.4 at 5.4 eV and 3.9 at 9.5 eV.", "Without the coupling, by the same functional and shift, absorption would reach 1 per μm at 4.00 eV, which is 0.03 eV above its band gap of 3.97 eV; the index at 589 nm would be 2.03; the Abbe number would be 12.8; a film's efficiency would be 0.0%."]}, "run_times": {"this_property": ["r²SCAN single point, 2 runs (10 atoms): 13 s (3×3×3 k-mesh) and 27 s (5×5×5 k-mesh) on 4 vCPUs (Intel Xeon).", "r²SCAN single point with band energies, 3 runs (10 atoms, 3×3×3 k-mesh): from 28 s (bands at 34 k-points) to 40 s (bands at 52 k-points) on 4 vCPUs (Intel Xeon), summing to 1.7 min.", "HSE06 single point with band energies (10 atoms, 16 k-points, bands at 5 k-points): 41 s on 16 vCPUs (Intel Xeon).", "r²SCAN+SOC single point with band energies (10 atoms, 3×3×3 k-mesh, with a search for the band edges over many further k-points): 15 s on 16 vCPUs (Intel Xeon).", "r²SCAN+SOC single point with independent-particle optics (10 atoms, 4×4×4 k-mesh, 12×12×12 k-mesh for the optics, 200 bands): 3.4 min on 16 vCPUs (AMD EPYC).", "r²SCAN single point with independent-particle optics (10 atoms, 4×4×4 k-mesh, 12×12×12 k-mesh for the optics, 100 bands): 89 s on 16 vCPUs (Intel Xeon).", "r²SCAN single point with independent-particle optics (10 atoms, 4×4×4 k-mesh, 100 bands, k·p interpolation between the k-points): 73 s on 4 vCPUs (Intel Xeon).", "Together these used 1.8 vCPU-hours."]}}